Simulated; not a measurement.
{"series": "Ions by the loss of OMe from SiF₄₋ₙ(OMe)ₙ, in the gas", "what_changes": "the number of F ligands that OMe replaces, n", "about": "These values are gathered from the members' own records, and the series may have further members that aren't given here. A pair of members is compared in the methods that have both. The methods disagree on it if two put it in opposite orders, each by more than any stated margin, and it's otherwise too close to tell if one is within that margin. Signs are counted likewise. A percentage is null where the mean size is within the margin. Agreement between methods doesn't show that they're right.", "quantities": [{"quantity": "the threshold at 0 K of dissociative attachment, with the electron on what is lost, in eV", "methods_and_checks": ["A threshold is the least energy that an electron has to bring for the parts at rest, with no barrier or resonance calculated, and a negative one means that the step gives out energy. Single points in PySCF, in a triple-zeta basis with diffuse functions (quadruple zeta for CCSD(T)), on ωB97X-D3(BJ) structures, with a shared spin–orbit shift and, unless the value is vertical, zero-point energy. A member may never have been made. Each ion has the lowest form that any start reached. Other isomers weren't searched for, and may lie lower. Thresholds of attachment aren't checked against measurements."], "members": [{"member": "e⁻ + SiF3(OMe) → SiF3 + OCH3⁻", "ωB97M-V": 3.93, "PBE0-D3(BJ)": 3.71, "r²SCAN-D4": 3.66, "B2GP-PLYP-D3(BJ)": 3.87, "CCSD(T)": 3.94}, {"member": "e⁻ + SiF(OMe)3 → SiF(OMe)2 + OCH3⁻", "ωB97M-V": 3.89, "PBE0-D3(BJ)": 3.65, "r²SCAN-D4": 3.59, "B2GP-PLYP-D3(BJ)": 3.81, "CCSD(T)": 3.89}, {"member": "e⁻ + Si(OMe)4 → Si(OMe)3 + OCH3⁻", "ωB97M-V": 3.89, "PBE0-D3(BJ)": 3.64, "r²SCAN-D4": 3.57, "B2GP-PLYP-D3(BJ)": 3.81, "CCSD(T)": 3.88}], "agreement": {"margin": 0.05, "all methods": {"on_each_member's_sign": {"agree": 3, "disagree": 0}, "on_each_pair's_order": {"agree": 0, "disagree": 0, "too_close_to_tell": 3}}, "PBE0-D3(BJ) against ωB97M-V": {"on_each_member's_sign": {"agree": 3, "disagree": 0}, "on_each_pair's_order": {"agree": 0, "disagree": 0, "too_close_to_tell": 3}, "mean_difference": -0.237, "mean_absolute_difference_as_percent_of_the_mean_size": 6.1, "mean_absolute_difference_in_changes_between_members_as_percent_of_their_mean_size": null}, "r²SCAN-D4 against ωB97M-V": {"on_each_member's_sign": {"agree": 3, "disagree": 0}, "on_each_pair's_order": {"agree": 0, "disagree": 0, "too_close_to_tell": 3}, "mean_difference": -0.297, "mean_absolute_difference_as_percent_of_the_mean_size": 7.6, "mean_absolute_difference_in_changes_between_members_as_percent_of_their_mean_size": null}, "B2GP-PLYP-D3(BJ) against ωB97M-V": {"on_each_member's_sign": {"agree": 3, "disagree": 0}, "on_each_pair's_order": {"agree": 0, "disagree": 0, "too_close_to_tell": 3}, "mean_difference": -0.0733, "mean_absolute_difference_as_percent_of_the_mean_size": 1.9, "mean_absolute_difference_in_changes_between_members_as_percent_of_their_mean_size": null}, "CCSD(T) against ωB97M-V": {"on_each_member's_sign": {"agree": 3, "disagree": 0}, "on_each_pair's_order": {"agree": 0, "disagree": 0, "too_close_to_tell": 3}, "mean_difference": 0.0, "mean_absolute_difference_as_percent_of_the_mean_size": 0.2, "mean_absolute_difference_in_changes_between_members_as_percent_of_their_mean_size": null}}}, {"quantity": "the threshold at 0 K of dissociative ionisation, in eV", "methods_and_checks": ["A threshold is the least energy that an electron has to bring for the parts at rest, with no barrier or resonance calculated, and a negative one means that the step gives out energy. Single points in PySCF, in a triple-zeta basis with diffuse functions (quadruple zeta for CCSD(T)), on ωB97X-D3(BJ) structures, with a shared spin–orbit shift and, unless the value is vertical, zero-point energy. A member may never have been made. Each ion has the lowest form that any start reached. Other isomers weren't searched for, and may lie lower. The check that follows covers only the members that are marked as within it. On 16 measured thresholds of dissociative ionisation (of halomethanes, three hydrides and three carbonyls), ωB97M-V is off by a mean of 0.25 eV (2.1%), which passes the limit of 3% that was set beforehand, as do its trends."], "members": [{"member": "e⁻ + SiF3(OMe) → SiF3⁺ + OCH3 + 2 e⁻", "ωB97M-V": 14.39, "PBE0-D3(BJ)": 14.32, "r²SCAN-D4": 14.29, "B2GP-PLYP-D3(BJ)": 14.48, "CCSD(T)": 14.56}, {"member": "e⁻ + SiF(OMe)3 → SiF(OMe)2⁺ + OCH3 + 2 e⁻", "ωB97M-V": 12.12, "PBE0-D3(BJ)": 12.01, "r²SCAN-D4": 11.99, "B2GP-PLYP-D3(BJ)": 12.12, "CCSD(T)": 12.27}, {"member": "e⁻ + Si(OMe)4 → Si(OMe)3⁺ + OCH3 + 2 e⁻", "ωB97M-V": 11.3, "PBE0-D3(BJ)": 11.18, "r²SCAN-D4": 11.17, "B2GP-PLYP-D3(BJ)": 11.29, "CCSD(T)": 11.45}], "agreement": {"margin": 0.05, "all methods": {"on_each_member's_sign": {"agree": 3, "disagree": 0}, "on_each_pair's_order": {"agree": 3, "disagree": 0}}, "PBE0-D3(BJ) against ωB97M-V": {"on_each_member's_sign": {"agree": 3, "disagree": 0}, "on_each_pair's_order": {"agree": 3, "disagree": 0}, "mean_difference": -0.1, "mean_absolute_difference_as_percent_of_the_mean_size": 0.8, "mean_absolute_difference_in_changes_between_members_as_percent_of_their_mean_size": 1.6}, "r²SCAN-D4 against ωB97M-V": {"on_each_member's_sign": {"agree": 3, "disagree": 0}, "on_each_pair's_order": {"agree": 3, "disagree": 0}, "mean_difference": -0.12, "mean_absolute_difference_as_percent_of_the_mean_size": 1.0, "mean_absolute_difference_in_changes_between_members_as_percent_of_their_mean_size": 1.0}, "B2GP-PLYP-D3(BJ) against ωB97M-V": {"on_each_member's_sign": {"agree": 3, "disagree": 0}, "on_each_pair's_order": {"agree": 3, "disagree": 0}, "mean_difference": 0.0267, "mean_absolute_difference_as_percent_of_the_mean_size": 0.3, "mean_absolute_difference_in_changes_between_members_as_percent_of_their_mean_size": 3.2}, "CCSD(T) against ωB97M-V": {"on_each_member's_sign": {"agree": 3, "disagree": 0}, "on_each_pair's_order": {"agree": 3, "disagree": 0}, "mean_difference": 0.157, "mean_absolute_difference_as_percent_of_the_mean_size": 1.2, "mean_absolute_difference_in_changes_between_members_as_percent_of_their_mean_size": 0.6}}}, {"quantity": "the threshold at 0 K of dissociative attachment, with the electron on what remains, in eV", "methods_and_checks": ["A threshold is the least energy that an electron has to bring for the parts at rest, with no barrier or resonance calculated, and a negative one means that the step gives out energy. Single points in PySCF, in a triple-zeta basis with diffuse functions (quadruple zeta for CCSD(T)), on ωB97X-D3(BJ) structures, with a shared spin–orbit shift and, unless the value is vertical, zero-point energy. A member may never have been made. Each ion has the lowest form that any start reached. Other isomers weren't searched for, and may lie lower. Thresholds of attachment aren't checked against measurements."], "members": [{"member": "e⁻ + SiF3(OMe) → SiF3⁻ + OCH3", "ωB97M-V": 2.84, "PBE0-D3(BJ)": 2.79, "r²SCAN-D4": 2.88, "B2GP-PLYP-D3(BJ)": 3.07, "CCSD(T)": 3.1}, {"member": "e⁻ + SiF(OMe)3 → SiF(OMe)2⁻ + OCH3", "ωB97M-V": 3.52, "PBE0-D3(BJ)": 3.45, "r²SCAN-D4": 3.49, "B2GP-PLYP-D3(BJ)": 3.73, "CCSD(T)": 3.73}, {"member": "e⁻ + Si(OMe)4 → Si(OMe)3⁻ + OCH3", "ωB97M-V": 3.82, "PBE0-D3(BJ)": 3.71, "r²SCAN-D4": 3.73, "B2GP-PLYP-D3(BJ)": 4.02, "CCSD(T)": 3.99}], "agreement": {"margin": 0.05, "all methods": {"on_each_member's_sign": {"agree": 3, "disagree": 0}, "on_each_pair's_order": {"agree": 3, "disagree": 0}}, "PBE0-D3(BJ) against ωB97M-V": {"on_each_member's_sign": {"agree": 3, "disagree": 0}, "on_each_pair's_order": {"agree": 3, "disagree": 0}, "mean_difference": -0.0767, "mean_absolute_difference_as_percent_of_the_mean_size": 2.3, "mean_absolute_difference_in_changes_between_members_as_percent_of_their_mean_size": 6.1}, "r²SCAN-D4 against ωB97M-V": {"on_each_member's_sign": {"agree": 3, "disagree": 0}, "on_each_pair's_order": {"agree": 3, "disagree": 0}, "mean_difference": -0.0267, "mean_absolute_difference_as_percent_of_the_mean_size": 1.6, "mean_absolute_difference_in_changes_between_members_as_percent_of_their_mean_size": 13.3}, "B2GP-PLYP-D3(BJ) against ωB97M-V": {"on_each_member's_sign": {"agree": 3, "disagree": 0}, "on_each_pair's_order": {"agree": 3, "disagree": 0}, "mean_difference": 0.213, "mean_absolute_difference_as_percent_of_the_mean_size": 6.3, "mean_absolute_difference_in_changes_between_members_as_percent_of_their_mean_size": 3.1}, "CCSD(T) against ωB97M-V": {"on_each_member's_sign": {"agree": 3, "disagree": 0}, "on_each_pair's_order": {"agree": 3, "disagree": 0}, "mean_difference": 0.213, "mean_absolute_difference_as_percent_of_the_mean_size": 6.3, "mean_absolute_difference_in_changes_between_members_as_percent_of_their_mean_size": 9.2}}}]}